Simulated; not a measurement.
{"material": "amorphous Ge₄₃Se₄₀Te₁₇", "nominal_atomic_percent": {"Ge": 43.0, "Se": 40.0, "Te": 17.0}, "how_its_cells_were_made": "A learned potential (a NEP) cooled 6 melts of about 100 atoms (starting temperature 1200 K) at 0.7 K/ps, under 0.3 GPa, and another, PET-MAD, annealed them. VASP, in r²SCAN+rVV10 without spin, then relaxed each glass's atoms and volume at 0 K. The melts were cooled under a load, which was chosen to bring six trial glasses near their measured densities. So fast a quench leaves more disorder than a real glass has, and the composition may really crystallise or unmix.", "cell": "Number 4 of 6. One cell's values scatter about the glass's.", "atoms_in_the_cell": {"Ge": 43, "Se": 40, "Te": 17}, "structure": {"method": "A learned potential's quench, last relaxed in r²SCAN+rVV10 by our DFT code.", "cubic_cell_side_angstrom": 14.3, "positions_angstrom": {"Ge": [[8.0, 1.16, 2.94], [3.81, 6.87, 3.25], [0.79, 10.5, 5.1], [3.38, 11.43, 12.56], [5.99, 9.43, 4.76], [14.18, 10.29, 0.12], [11.64, 10.27, 3.33], [6.1, 8.51, 9.0], [10.95, 4.87, 9.15], [7.37, 5.54, 11.02], [11.79, 4.25, 0.61], [0.68, 4.97, 6.38], [11.45, 12.71, 11.36], [3.78, 4.38, 11.48], [1.76, 8.77, 0.95], [3.16, 1.31, 11.64], [9.51, 9.0, 3.65], [7.22, 4.53, 8.72], [5.4, 1.34, 2.73], [11.75, 10.28, 8.64], [12.83, 13.39, 5.97], [8.68, 5.75, 2.29], [5.06, 11.72, 8.99], [1.34, 14.17, 4.39], [11.39, 12.61, 7.81], [0.16, 6.43, 9.98], [6.07, 2.32, 5.49], [9.62, 2.36, 11.19], [12.76, 7.09, 8.2], [9.08, 1.4, 7.75], [5.56, 13.07, 5.19], [12.38, 12.62, 3.6], [8.01, 11.1, 11.34], [0.13, 4.18, 12.42], [0.73, 13.22, 12.17], [2.28, 3.2, 3.61], [6.34, 12.37, 1.11], [8.08, 9.25, 1.68], [14.22, 6.51, 13.38], [0.9, 2.58, 7.24], [4.78, 7.13, 13.2], [7.01, 6.11, 5.58], [12.98, 2.09, 3.19]], "Se": [[5.57, 4.44, 7.01], [12.19, 9.31, 1.27], [8.24, 7.22, 0.47], [11.94, 6.41, 14.09], [9.69, 5.13, 11.38], [12.76, 9.67, 5.32], [12.91, 2.66, 13.53], [1.58, 5.42, 4.1], [3.89, 9.47, 13.88], [4.72, 11.01, 6.05], [12.72, 5.74, 6.18], [9.13, 13.32, 7.62], [0.93, 0.8, 10.8], [8.6, 2.24, 5.54], [14.17, 8.68, 12.5], [3.54, 2.96, 9.66], [10.99, 2.25, 8.98], [4.8, 7.5, 5.55], [7.4, 10.7, 8.86], [12.88, 13.05, 13.22], [9.14, 5.12, 7.52], [2.53, 8.97, 3.21], [5.78, 9.44, 2.39], [5.63, 0.28, 6.98], [14.03, 3.98, 10.13], [0.34, 12.02, 3.0], [1.73, 6.37, 0.64], [0.85, 1.88, 2.19], [6.73, 4.96, 3.37], [12.66, 13.61, 9.56], [4.08, 3.24, 2.07], [8.21, 9.52, 5.59], [11.01, 10.42, 10.95], [2.33, 3.36, 13.16], [3.4, 6.66, 11.18], [10.22, 6.73, 3.84], [12.45, 4.35, 2.91], [3.97, 9.57, 9.5], [2.72, 2.04, 5.64], [1.63, 11.33, 10.97]], "Te": [[9.11, 13.69, 11.89], [5.53, 12.59, 11.72], [3.81, 13.49, 3.25], [1.91, 6.62, 7.94], [14.21, 9.38, 8.27], [2.41, 13.26, 14.17], [7.3, 2.0, 9.63], [0.92, 12.83, 6.84], [8.76, 11.36, 0.31], [11.4, 0.32, 2.15], [9.3, 3.62, 0.82], [10.33, 8.2, 8.08], [6.95, 8.03, 11.63], [12.82, 1.8, 5.82], [6.6, 0.7, 0.39], [7.68, 12.81, 3.66], [6.1, 3.99, 12.69]]}}, "density": {"method": "The volume that VASP's r²SCAN+rVV10 gave after the learned potential's quench.", "known_error": "It was about 4% under the measured density in 32 chalcogenide glasses and films.", "g_per_cm3": 4.8}, "thermal_conductivity": {"method": "Calculated by the harmonic theory of Allen and Feldman, in r²SCAN+rVV10 without spin, by our plane-wave PAW DFT code. That relaxed the cell's atoms again at its volume, to 0.003 eV/Å, and found its force constants by perturbation theory, at 300 eV and Γ. They were interpolated to 4×4×4 wavevectors, with the long-ranged forces of the Born charges. A mode's diffusivity sums its couplings to the others by the heat flux, and we gave that sum's delta function a Gaussian's standard deviation of 0.38 meV, which is four spacings of the lower half of the modes. The modes have Bose–Einstein statistics, and the structure is frozen at every temperature. Anharmonicity, the long free paths of sound waves, any electrons' heat and a film's interfaces are left out.", "known_error": "It usually reads low, and it failed its check on changes. For about 35 chalcogenide glasses and films at room temperature, it gave a median of about 0.75 of the measured value, and 0.6 to 1.15 for eight in ten. Most bulk selenides read about 0.7, as did Ge₂Sb₂Te₅, the best-measured film, while one laboratory's films and two Te-rich glasses mostly read high. It followed the changes among bulk Ge–Ga–Se glasses, but among like tellurides it did worse than assuming none. Other temperatures are unchecked, and many such glasses soften or crystallise below 600 K.", "at_300_k_w_per_m_k": 0.163, "along_x_y_and_z_at_300_k_w_per_m_k": [0.156, 0.21, 0.122], "by_temperature_w_per_m_k": {"100 K": 0.148, "150 K": 0.156, "200 K": 0.16, "250 K": 0.162, "300 K": 0.163, "400 K": 0.164, "500 K": 0.164, "600 K": 0.164}}, "dielectric_response": {"method": "Perturbation theory in r²SCAN+rVV10 by our DFT code, on one shifted k-point, with the ions' part from the harmonic modes at Γ. One soft mode can dominate that part in a cell.", "known_error": "These weren't checked against measurements, and defect levels in a quenched cell's gap can inflate them. In 99 chalcogenide cells the electronic constant was a median 6% above that of a method in VASP, and the static one 9%. In this cell, the program warned that the k-points may be too few for this response.", "electronic_dielectric_constant": 10.5, "static_dielectric_constant": 17.0, "mean_born_charges_e": {"Ge": 2.14, "Se": -1.73, "Te": -1.34}}, "run_times": ["r²SCAN+rVV10 relaxation, perturbation theory with a field and Allen–Feldman sums in our DFT code (100 atoms): 967 s on 16 vCPUs (AMD EPYC)."]}